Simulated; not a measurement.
{"formula": "Ca5(PO4)3Br", "space_group": "P6_3/m", "property": "band gap", "method": {"name": "HSE06, without phonons or spin–orbit coupling, but for the values that name the coupling", "program": "dft"}, "structure": {"cell": {"a": 9.811, "c": 6.688}, "sites": [["Ca", "4f", "1/3", "2/3", 0.0055], ["Ca", "6h", 0.2706, 0.0207, 0.25], ["P", "6h", 0.4147, 0.3806, 0.25], ["O", "6h", 0.1422, 0.6404, 0.25], ["O", "6h", 0.5368, 0.1343, 0.25], ["O", "12i", 0.0852, 0.3583, 0.5642], ["Br", "2b", 0, 0, 0]], "relaxed_in": "r²SCAN", "starting_structure": "a calculated one from the Materials Cloud three-dimensional crystals database, as copied in the data set Massive Atomic Diversity"}, "values": {"band_gap_eV": 6.25, "gap_type": "direct", "valence_top_at": "Γ", "conduction_bottom_at": "Γ", "least_direct_gap_eV": 6.25, "band_gap_with_spin_orbit_eV": 6.24}, "ground_state": {"method": "r²SCAN", "program": "dft", "energy_above_hull_meV_per_atom": 0, "band_gap_eV": 5.57, "magnetic_order": "none"}, "notes_on_the_results": {"notes": ["The valence bands are as high at K, to within 0.01 eV.", "The gap with spin–orbit coupling is HSE06's, less the 0.01 eV that the coupling takes from the gap in r²SCAN on this structure."], "on_the_method": {"known_error": "In our tests on 19 crystals other than halides to which it gave over 6 eV, HSE06 missed the measured gap, mostly an edge of absorption, by 0.65 eV on average, and was usually too narrow."}}, "run_times": {"this_property": ["HSE06 single point with band energies (42 atoms, 12 k-points, bands at 1 k-point): 28 s on 16 vCPUs (AMD EPYC).", "r²SCAN+SOC single point with band energies (42 atoms, 36 k-points, with a search for the band edges over many further k-points): 32 s on 16 vCPUs (AMD EPYC).", "Together these used 16 vCPU-minutes.", "Of these, the runs added for a study of the band edges with spin–orbit coupling (methods run: r²SCAN+SOC) used 8.5 vCPU-minutes.", "A calculation may also rest on runs that weren't added for it."]}}